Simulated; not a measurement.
{"material": "amorphous Ga₆₆Zn₁₈In₈Sn₈ oxide", "nominal_atomic_percent": {"Ga": 26.94, "In": 3.27, "O": 59.18, "Sn": 3.27, "Zn": 7.35}, "how_its_cells_were_made": "The learned potential PET-MAD-S 1.6 cooled 6 melts of about 100 atoms (starting temperature 2900 to 3300 K) at 64 to 200 K/ps, with its pressure corrected to DFT's, to 45% of their starting temperature, and then to 300 K in a few ps. VASP, in r²SCAN+rVV10 without spin, then relaxed each glass's atoms and volume at 0 K. Springs kept the hot anions from pairing. So fast a quench leaves more disorder than a real glass has, and the composition may really crystallise or unmix.", "cell": "Number 1 of 6. One cell's values scatter about the glass's.", "atoms_in_the_cell": {"Ga": 27, "In": 3, "O": 58, "Sn": 3, "Zn": 7}, "structure": {"method": "A learned potential's quench, last relaxed in r²SCAN+rVV10 by our DFT code.", "cubic_cell_side_angstrom": 10.55, "positions_angstrom": {"Ga": [[5.87, 5.64, 7.03], [4.23, 7.9, 7.41], [6.16, 0.0, 7.47], [5.8, 0.38, 4.59], [7.08, 9.66, 10.29], [2.74, 2.67, 3.33], [0.88, 6.87, 3.35], [4.72, 4.26, 1.75], [1.31, 10.09, 3.52], [1.45, 1.17, 1.13], [3.05, 10.52, 6.26], [5.89, 3.61, 4.69], [1.11, 4.39, 0.48], [1.27, 6.89, 8.7], [8.65, 4.37, 9.3], [4.7, 9.36, 1.76], [3.71, 7.57, 4.48], [9.14, 2.63, 1.31], [2.67, 4.61, 5.24], [0.27, 1.45, 5.79], [7.57, 5.12, 3.08], [8.83, 9.84, 5.74], [8.15, 7.82, 7.98], [6.69, 7.71, 2.75], [0.79, 4.08, 7.7], [3.21, 9.76, 9.36], [1.52, 1.55, 8.81]], "In": [[8.88, 6.34, 5.53], [9.49, 6.92, 0.71], [2.84, 6.98, 0.87]], "O": [[7.45, 9.45, 8.48], [2.69, 8.05, 8.45], [7.76, 4.43, 4.9], [8.11, 6.97, 9.6], [5.97, 8.41, 0.58], [5.72, 4.75, 3.22], [7.56, 6.29, 7.11], [3.67, 8.89, 5.79], [4.7, 0.89, 6.18], [2.37, 0.12, 7.93], [3.97, 3.26, 4.68], [6.93, 10.04, 5.79], [4.44, 2.87, 8.9], [6.8, 4.58, 9.44], [4.79, 7.85, 2.95], [7.35, 6.35, 1.51], [0.4, 7.88, 9.98], [7.24, 9.42, 2.98], [4.95, 0.2, 2.92], [8.35, 2.65, 10.16], [0.45, 10.25, 1.72], [9.34, 3.58, 7.77], [1.16, 2.35, 7.12], [6.54, 1.98, 4.13], [9.24, 8.22, 6.54], [1.47, 3.46, 4.38], [0.47, 2.76, 1.31], [8.43, 1.14, 2.03], [8.73, 9.26, 0.45], [5.79, 3.9, 6.54], [1.47, 3.4, 9.38], [2.56, 0.82, 10.28], [2.34, 1.0, 2.75], [3.02, 3.65, 1.77], [2.63, 6.11, 4.23], [5.91, 3.03, 1.13], [9.9, 7.81, 2.51], [1.66, 0.38, 5.17], [2.78, 4.41, 7.06], [7.53, 6.77, 4.03], [4.6, 5.78, 0.69], [9.96, 5.05, 10.4], [4.72, 6.7, 6.01], [2.04, 8.4, 3.46], [5.19, 6.59, 8.54], [3.32, 8.96, 0.58], [6.95, 1.59, 8.07], [9.54, 0.55, 6.84], [6.12, 0.61, 0.12], [9.61, 2.37, 4.84], [0.35, 5.86, 7.54], [2.23, 5.71, 9.87], [4.82, 9.52, 8.31], [9.93, 9.99, 4.23], [8.94, 4.14, 2.35], [1.24, 5.96, 1.71], [10.49, 0.88, 9.57], [10.48, 5.76, 4.47]], "Sn": [[6.22, 2.5, 9.77], [9.1, 9.79, 2.4], [6.26, 6.43, 10.28]], "Zn": [[10.46, 9.67, 10.12], [4.25, 2.76, 6.92], [8.97, 1.47, 8.48], [3.35, 4.4, 9.06], [6.46, 1.39, 2.12], [10.22, 3.89, 3.82], [8.39, 3.08, 6.11]]}}, "density": {"method": "The volume that VASP's r²SCAN+rVV10 gave after the learned potential's quench.", "known_error": "It was 4% from the measured density (root mean square) in 45 oxide glasses and dense films.", "g_per_cm3": 5.61}, "thermal_conductivity": {"method": "Calculated by the harmonic theory of Allen and Feldman, in r²SCAN+rVV10 without spin, by our plane-wave PAW DFT code. That relaxed the cell's atoms again at its volume, to 0.003 eV/Å, and found its force constants by perturbation theory, at 500 eV and Γ. They were interpolated to 4×4×4 wavevectors, with the long-ranged forces of the Born charges. A mode's diffusivity sums its couplings to the others by the heat flux, and we gave that sum's delta function a Gaussian's standard deviation of 1.1 meV, which is four spacings of the lower half of the modes. The modes have Bose–Einstein statistics, and the structure is frozen at every temperature. Anharmonicity, the long free paths of sound waves, any electrons' heat and a film's interfaces are left out.", "known_error": "It usually reads low, and it failed its check on films. For about 55 bulk oxide glasses at room temperature, it gave a median 0.8 of the measured value, and 0.65 to 1.1 for eight in ten. About a quarter of those were measured as diffusivities, which we multiplied by our own heat capacities. For 19 oxide and nitride films the median was 0.8 too, but that range was 0.5 to 1.6, and it predicted the changes between one laboratory's films no better than assuming none. In–Zn and In–Ga–Zn oxides read 0.45 to 0.75, and no oxide of Hf or Zr could be checked. Other temperatures are nearly unchecked, and the cold values can be much lower still, as Si₃N₄'s was at 100 K.", "at_300_k_w_per_m_k": 0.872, "along_x_y_and_z_at_300_k_w_per_m_k": [0.811, 0.913, 0.891], "by_temperature_w_per_m_k": {"100 K": 0.483, "150 K": 0.642, "200 K": 0.748, "250 K": 0.821, "300 K": 0.872, "400 K": 0.935, "500 K": 0.97, "600 K": 0.991}}, "dielectric_response": {"method": "Perturbation theory in r²SCAN+rVV10 by our DFT code, on a shifted 2×2×2 mesh, with the ions' part from the harmonic modes at Γ. One soft mode can dominate that part in a cell.", "known_error": "These weren't themselves checked against measurements. In 356 oxide cells both constants were a median 2% above those of a method in VASP, whose static constant erred by about 25% against measured oxides. That one was 1.6 to 1.8 times too high for five of nine films with much La or Zr, and only 0.4 to 0.6 of the four highest measured constants, those of Nb₂O₅, SrTa₂O₆, LaLuO₃ and a bismuth borate.", "electronic_dielectric_constant": 3.82, "static_dielectric_constant": 14.6, "mean_born_charges_e": {"Ga": 2.96, "In": 3.24, "O": -2.01, "Sn": 4.02, "Zn": 2.15}}, "notes_on_the_results": {"remarks": ["1 of the 6 melts showed Bragg peaks at first, and ended amorphous only when cooled again, faster."]}, "run_times": ["r²SCAN+rVV10 relaxation, perturbation theory with a field and Allen–Feldman sums in our DFT code (98 atoms): 530 s on 16 vCPUs (AMD EPYC)."]}